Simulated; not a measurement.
{"material": "amorphous Ga₃₇Zn₂₉Sn₂₁Al₁₃ oxide", "nominal_atomic_percent": {"Al": 5.28, "Ga": 15.04, "O": 59.35, "Sn": 8.54, "Zn": 11.79}, "how_its_cells_were_made": "The learned potential PET-MAD-S 1.6 cooled 6 melts of about 99 atoms (starting temperature 3300 to 4100 K) at 72 to 220 K/ps, with its pressure corrected to DFT's, to 45% of their starting temperature, and then to 300 K in a few ps. VASP, in r²SCAN+rVV10 without spin, then relaxed each glass's atoms and volume at 0 K. Springs kept the hot anions from pairing. So fast a quench leaves more disorder than a real glass has, and the composition may really crystallise or unmix.", "cell": "Number 2 of 6. One cell's values scatter about the glass's.", "atoms_in_the_cell": {"Al": 5, "Ga": 15, "O": 58, "Sn": 8, "Zn": 12}, "structure": {"method": "A learned potential's quench, last relaxed in r²SCAN+rVV10 by our DFT code.", "cubic_cell_side_angstrom": 10.763, "positions_angstrom": {"Al": [[10.34, 6.97, 8.12], [1.8, 6.32, 10.39], [3.77, 3.86, 5.08], [5.61, 6.0, 6.32], [1.98, 0.46, 5.52]], "Ga": [[6.72, 10.7, 6.98], [4.28, 5.54, 1.36], [3.97, 10.34, 2.61], [1.25, 8.98, 9.27], [2.3, 1.89, 3.08], [7.85, 2.87, 4.45], [4.77, 5.2, 9.27], [9.61, 0.46, 5.59], [6.13, 3.02, 7.4], [8.93, 7.84, 2.68], [0.42, 8.35, 4.96], [0.66, 3.46, 0.83], [3.8, 10.03, 8.15], [0.74, 1.69, 9.01], [2.68, 0.66, 0.11]], "O": [[0.24, 4.95, 4.49], [9.97, 8.8, 1.47], [2.94, 0.43, 6.99], [8.09, 4.74, 4.55], [5.53, 0.67, 2.85], [6.01, 10.57, 5.29], [3.15, 0.26, 4.17], [6.37, 5.91, 9.78], [4.73, 3.5, 8.62], [7.6, 9.03, 2.39], [4.7, 3.93, 0.77], [8.95, 1.34, 4.1], [0.85, 2.94, 2.56], [1.39, 7.98, 0.07], [1.83, 2.17, 5.0], [9.63, 3.63, 0.36], [9.48, 6.17, 9.53], [7.48, 2.38, 6.16], [4.04, 0.32, 9.65], [1.6, 2.31, 10.55], [2.49, 4.74, 6.04], [4.38, 6.19, 7.63], [4.63, 2.68, 6.1], [8.78, 6.12, 2.15], [7.87, 3.41, 8.9], [0.95, 5.34, 0.86], [9.46, 7.68, 4.49], [10.44, 1.84, 6.43], [10.37, 8.7, 8.56], [6.16, 1.27, 8.05], [0.57, 7.17, 6.4], [6.53, 1.9, 0.36], [4.85, 5.21, 4.93], [1.34, 10.75, 9.68], [4.76, 8.89, 3.41], [0.49, 10.17, 5.39], [1.28, 6.29, 8.67], [1.19, 7.88, 3.34], [3.53, 6.0, 10.45], [9.7, 1.42, 8.98], [3.27, 7.73, 5.43], [9.26, 0.98, 1.09], [3.1, 6.03, 2.72], [2.95, 9.73, 1.19], [3.46, 1.43, 1.6], [3.85, 3.0, 3.52], [5.44, 9.42, 7.6], [1.01, 0.26, 2.57], [6.84, 3.24, 2.95], [1.6, 2.83, 7.88], [2.66, 8.56, 8.15], [7.74, 10.51, 9.94], [8.52, 10.33, 6.78], [5.68, 6.28, 2.34], [6.03, 7.38, 5.33], [10.01, 4.46, 6.94], [6.69, 4.87, 7.07], [8.77, 6.71, 7.18]], "Sn": [[5.31, 2.46, 1.89], [2.52, 6.7, 7.02], [1.11, 9.16, 1.8], [8.43, 2.12, 10.49], [4.52, 6.96, 3.87], [0.82, 3.54, 6.08], [7.86, 5.45, 8.62], [9.44, 5.83, 5.46]], "Zn": [[10.23, 1.42, 2.63], [4.83, 1.26, 4.79], [9.12, 10.16, 8.67], [4.9, 8.92, 5.78], [6.6, 9.9, 3.62], [9.0, 2.7, 7.43], [9.6, 5.61, 0.56], [8.41, 10.02, 0.93], [7.2, 5.2, 2.82], [3.46, 2.31, 7.78], [1.23, 5.76, 3.06], [5.94, 0.56, 9.85]]}}, "density": {"method": "The volume that VASP's r²SCAN+rVV10 gave after the learned potential's quench.", "known_error": "It was 4% from the measured density (root mean square) in 45 oxide glasses and dense films.", "g_per_cm3": 5.12}, "thermal_conductivity": {"method": "Calculated by the harmonic theory of Allen and Feldman, in r²SCAN+rVV10 without spin, by our plane-wave PAW DFT code. That relaxed the cell's atoms again at its volume, to 0.003 eV/Å, and found its force constants by perturbation theory, at 500 eV and Γ. They were interpolated to 4×4×4 wavevectors, with the long-ranged forces of the Born charges. A mode's diffusivity sums its couplings to the others by the heat flux, and we gave that sum's delta function a Gaussian's standard deviation of 1.1 meV, which is four spacings of the lower half of the modes. The modes have Bose–Einstein statistics, and the structure is frozen at every temperature. Anharmonicity, the long free paths of sound waves, any electrons' heat and a film's interfaces are left out.", "known_error": "It usually reads low, and it failed its check on films. For about 55 bulk oxide glasses at room temperature, it gave a median 0.8 of the measured value, and 0.65 to 1.1 for eight in ten. About a quarter of those were measured as diffusivities, which we multiplied by our own heat capacities. For 19 oxide and nitride films the median was 0.8 too, but that range was 0.5 to 1.6, and it predicted the changes between one laboratory's films no better than assuming none. In–Zn and In–Ga–Zn oxides read 0.45 to 0.75, and no oxide of Hf or Zr could be checked. Other temperatures are nearly unchecked, and the cold values can be much lower still, as Si₃N₄'s was at 100 K.", "at_300_k_w_per_m_k": 0.739, "along_x_y_and_z_at_300_k_w_per_m_k": [0.762, 0.696, 0.758], "by_temperature_w_per_m_k": {"100 K": 0.417, "150 K": 0.548, "200 K": 0.635, "250 K": 0.696, "300 K": 0.739, "400 K": 0.793, "500 K": 0.823, "600 K": 0.841}}, "dielectric_response": {"method": "Perturbation theory in r²SCAN+rVV10 by our DFT code, on a shifted 2×2×2 mesh, with the ions' part from the harmonic modes at Γ. One soft mode can dominate that part in a cell.", "known_error": "These weren't themselves checked against measurements. In 356 oxide cells both constants were a median 2% above those of a method in VASP, whose static constant erred by about 25% against measured oxides. That one was 1.6 to 1.8 times too high for five of nine films with much La or Zr, and only 0.4 to 0.6 of the four highest measured constants, those of Nb₂O₅, SrTa₂O₆, LaLuO₃ and a bismuth borate.", "electronic_dielectric_constant": 3.54, "static_dielectric_constant": 10.6, "mean_born_charges_e": {"Al": 2.8, "Ga": 2.85, "O": -1.94, "Sn": 3.88, "Zn": 2.07}}, "notes_on_the_results": {"remarks": ["1 of the 6 melts showed Bragg peaks at first, and ended amorphous only when cooled again, faster."]}, "run_times": ["r²SCAN+rVV10 relaxation, perturbation theory with a field and Allen–Feldman sums in our DFT code (98 atoms): 633 s on 16 vCPUs (AMD EPYC)."]}